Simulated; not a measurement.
{"formula": "Cu2CdSiTe2S2", "space_group": "Fmm2", "property": "spin–orbit splittings at the band edges", "method": {"name": "r²SCAN with spin–orbit coupling", "program": "dft", "known_error": "In our tests on 11 semiconductors with no atom heavier than tellurium, r²SCAN's split-off energies were typically 5% under the measured ones (in Carrier and Wei, arXiv:cond-mat/0403409), while its gaps are usually too narrow, and its spin splittings have had only one test against measurement (Sakano et al., arXiv:1205.3005)."}, "notes": ["The bands, and so the gap, were made self-consistent with spin–orbit coupling, with no atom moved.", "Coordinates of k are in the reciprocal axes of the conventional cell.", "The remaining notes are on the crystal's structure and ground state.", "r²SCAN puts Cu's and Ag's filled d levels too high, so such a compound's gap is typically 0.6 to 1.1 eV too narrow, and can close."], "caution": "Some of these results are doubtful; see the notes after them.", "structure": {"cell": {"a": 8.194, "b": 8.265, "c": 11.006}, "sites": [["Cu", "8b", 0.25, 0.25, 0], ["Cd", "4a", 0, 0, 0.2079], ["Si", "4a", 0, 0, 0.7114], ["Te", "8c", 0, 0.231, 0.859], ["S", "8d", 0.2143, 0, 0.5947]], "relaxed_in": "r²SCAN", "starting_structure": "a calculated one from the Open Quantum Materials Database"}, "values": {"r²SCAN_gap_without_the_coupling_eV": 0.65, "r²SCAN_gap_with_the_coupling_eV": 0.63, "valence_top_at": "near k = (1, 0.02, 0)", "conduction_bottom_at": "near k = (0, 0.02, 0)", "valence_spin_splitting_meV": 5, "valence_spin_splitting_coefficient_α_eV_Å": 0.15, "conduction_spin_splitting_meV": 16, "conduction_spin_splitting_coefficient_α_eV_Å": 0.51}, "ground_state": {"method": "r²SCAN", "program": "dft", "energy_above_hull_meV_per_atom": 77, "magnetic_order": "none"}, "notes_on_the_results": {"notes": ["r²SCAN's gap with the coupling, 0.63 eV, is well under HSE06's with spin–orbit coupling, 1.13, which can make the spin splittings many times too large.", "Without the coupling, neither edge is a threefold level that lies clear of the other bands, so no split-off energy is given.", "Spins at the valence edge: the band's two branches lie 4.7 meV apart. The edge lies 0.016 Å⁻¹ from the zone-boundary point k = (1, 0, 0), where time reversal makes them meet, and 1.3 meV higher than the band there. Near that point they part by 2αk, with a linear coefficient α of 0.15 eV Å along [0 1 0], 0.07 along [1 0 0], and next to nothing at right angles to both. The spins circle round the point at right angles to k, in Rashba's pattern. Their component along any one axis makes up at most 76% of their squared length, with each direction of k weighted by its splitting squared. Rashba's pattern makes up 93% of the spins' squared length, with the same weights.", "Spins at the conduction edge: the band's two branches lie 16 meV apart. The edge lies 0.016 Å⁻¹ from Γ, where time reversal makes them meet, and 2.9 meV lower than the band there. Near Γ they part by 2αk, with a linear coefficient α of 0.51 eV Å along [0 1 0], 0.33 along [1 0 0], and next to nothing at right angles to both. The spins circle round the point at right angles to k, in Rashba's pattern. Their component along any one axis makes up at most 71% of their squared length, with each direction of k weighted by its splitting squared. Rashba's pattern makes up 96% of the spins' squared length, with the same weights."]}, "run_times": {"this_property": ["r²SCAN+SOC single point with band energies (8 atoms, 75 k-points, with a search for the band edges over many further k-points): 36 s on 16 vCPUs (AMD EPYC)."]}}